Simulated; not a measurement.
{"formula": "HfNiSb", "space_group": "P-6m2", "property": "relaxed structure and formation energy", "method": {"name": "r²SCAN", "program": "dft", "known_error": "On compounds other than oxides and halides in our tests, it missed measured formation enthalpies by 0.06 eV per atom and volumes by 1.6% on average. Its competing phases and elements may have used any of our builds. Put on one zero, their energies agreed within 0.13 meV per atom in nine of ten, but about one magnetic run in fifty ended in another state."}, "notes": ["The values with spin–orbit coupling rest on a further run, with no atom moved. All the others leave it out.", "The hull is built from a list of measured and predicted phases of these elements, in the same method. Most of those were relaxed by a learned potential and then loosely by DFT, which in a few left the potential's cell as it was.", "In our tests the cohesive energies of 22 transition metals missed by 0.4 eV per atom on average, and a compound carries its elements' errors in proportion.", "The states at the Fermi level are averaged over about 0.1 eV.", "The formation energy is relative to hcp Hf, ferromagnetic fcc Ni and rhombohedral Sb."], "values": {"formation_energy_eV_per_atom": -0.432, "energy_above_hull_meV_per_atom": 217, "cohesive_energy_eV_per_atom": 4.95, "band_gap_eV": 0.0, "states_at_fermi_level_per_eV_per_atom": 0.68, "unenhanced_sommerfeld_coefficient_mJ_per_K2_per_mol_of_atoms": 1.61, "density_g_per_cm3": 10.92, "volume_Å3_per_atom": 18.19, "magnetic_order": "none", "formation_energy_with_spin_orbit_eV_per_atom": -0.427, "band_gap_with_spin_orbit_eV": 0.0, "states_at_fermi_level_with_spin_orbit_per_eV_per_atom": 0.69, "dimensions_of_bonding": 3, "is_polar": false, "nearest_neighbours_Å": {"Ni–Sb": 2.39, "Hf–Ni": 3.02}, "neighbours": {"Hf": "6 Ni at 3.02 Å, 6 Sb at 3.02 Å and 2 Hf at 3.67 Å", "Ni": "3 Sb at 2.39 Å and 6 Hf at 3.02 Å", "Sb": "3 Ni at 2.39 Å and 6 Hf at 3.02 Å"}, "shortest_distances_of_other_pairs_Å": {"Ni–Ni": 3.67, "Sb–Sb": 3.67}, "lowest_mixture_of_other_formulas": [{"formula": "Hf3Ni4Sb4", "space_group": "I-42m", "share_of_atoms": 0.833, "formation_energy_eV_per_atom": -0.67, "structure_is_from": "OQMD"}, {"formula": "Hf6NiSb2", "space_group": "P-62m", "share_of_atoms": 0.136, "formation_energy_eV_per_atom": -0.55, "structure_is_from": "the Materials Project"}, {"formula": "HfNi", "space_group": "Cmcm", "share_of_atoms": 0.03, "formation_energy_eV_per_atom": -0.5, "structure_is_from": "the Materials Project"}], "energy_above_that_mixture_meV_per_atom": 217}, "structure": {"cell": {"a": 4.141, "c": 3.674}, "sites": [["Hf", "1a", 0, 0, 0], ["Ni", "1d", "1/3", "2/3", 0.5], ["Sb", "1f", "2/3", "1/3", 0.5]], "relaxed_in": "r²SCAN", "before_relaxation": {"source": "a guess, made by putting other elements into a known structure and scaling its cell", "space_group": "P-6m2", "cell": {"a": 4.012, "c": 3.87}, "sites": [["Hf", "1a", 0, 0, 0], ["Ni", "1d", "1/3", "2/3", 0.5], ["Sb", "1f", "2/3", "1/3", 0.5]]}}, "notes_on_the_results": {"notes": ["DFT reaches this structure both by itself and after a learned potential has taken the relaxation's first steps. No distortion of lower symmetry was looked for, except any that an order of spins or orbitals brings, so the crystal may be unstable against one.", "Another structure of this formula, one from the Materials Project in space group Pnma, lies 108 meV per atom below the crystal. That structure has a formation energy of −0.540 eV per atom and 17.4 Å³ per atom, and is listed with 12 atoms in its primitive cell. On its own mesh of k-points, that structure's gap is zero in r²SCAN.", "No lower state came from starting with parallel or opposed spins."]}, "run_times": {"relaxation_and_ground_state": ["The learned potential PET-OMat, first guess at the structure, which DFT may not use (3 atoms): 9 s on 4 vCPUs (AMD EPYC).", "r²SCAN single point, 10 runs: from 7 s (3 atoms, 6×6×6 k-mesh, spin-polarised) to 37 s (6 atoms, 500 k-points, spin-polarised, light settings) on 4 vCPUs (AMD EPYC), summing to 2.5 min.", "r²SCAN relaxation, 2 runs (3 atoms, 5 steps): 11 s (7×7×7 k-mesh) and 16 s (891 k-points) on 4 vCPUs (AMD EPYC).", "r²SCAN relaxation (3 atoms, 4,608 k-points, 4 steps): 11 s on 16 vCPUs (AMD EPYC).", "r²SCAN single point with band energies (3 atoms, 1,100 k-points, bands at 308 k-points): 13 s on 4 vCPUs (AMD EPYC).", "r²SCAN single point with density of states (3 atoms, 3,136 k-points): 20 s on 4 vCPUs (AMD EPYC).", "r²SCAN+SOC single point with density of states (3 atoms, 3,136 k-points): 17 s on 16 vCPUs (AMD EPYC).", "Together these used 22 vCPU-minutes."]}}